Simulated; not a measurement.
{"step": "CH3CCH* → CH3CC* + H*", "covered_by": "Al*, 12 in the cell, or 12.8 a nm²", "face": "NiAl(110)", "about": "Part of a network of reactions for the thermal atomic layer deposition of NiAl on itself. The slab was cut from the crystal at rev-vdW-DF2's lattice (a = 2.881 Å), and is 6.2 Å thick, with its lowest 50% of atoms held and Al and Ni outermost. In rev-vdW-DF2 it had the lowest surface energy of 8 endings of 5 low-index faces that aren't polar, each in its smallest cell, at chemical potentials midway between those of the film's equilibria with its two neighbouring solids. In rev-vdW-DF2's tests of this slab with Cl, CO and an adatom, a finer k-mesh than the energies' moved an energy of adsorption by up to 0.02 eV (1.2%), a wider cell (where the site was the same) by 0.01 eV (1.1%), and more held layers by 0.04 eV (2.9%), where the percentages are of those energies' mean size.", "method": "Plane-wave PAW DFT in our DFT code. rev-vdW-DF2 made the structures and vibrations, from starts that learned potentials proposed, and r²SCAN+rVV10, optB88-vdW and RPBE are single points on those structures. optB88-vdW is close kin to rev-vdW-DF2, so their agreement shows little. RPBE has no dispersion, so it binds large fragments too weakly, to the slab and to each other. A star marks what is adsorbed. Energies are electronic, with no zero-point energy unless they say so. PET-MAD ran with D3 dispersion. The slab is Al32Ni32, with its lowest 32 atoms held, in a cell of 0.94 nm² by 25 Å, with a dipole correction. Its k-mesh is 2×2 shifted for structures and 3×3 for energies, which are extrapolated from a Gaussian smearing of 0.2 eV. Each energy had a search for lower electronic states. rev-vdW-DF2's also tested for a magnet, and the other methods have spin only where it found one. In a bond or a structure the slab's atoms are marked (s) and the layer's (l), and z is from the slab's highest atom under the layer alone. Atoms count as bonded within 1.22 times the sum of their covalent radii plus 0.1 Å, and hollows of different stacking aren't told apart. Wavenumbers are with the slab held still, so by the reduced mass the stretch of a bond to one of its atoms is too low, by up to about half where that atom is much the lighter. The layer is held still too, so the stretch of a heavy atom's bond to one of its light atoms can be several times too low. The layer serves as the surface. Its atoms stay near their places in the lowest arrangement found in which all touch the slab, and none of the slab's moves by over about 1.8 Å. Each energy is taken against that layer alone. Whatever the equation names is added to the whole layer. Whether such a layer would form, or last at a process's temperature, isn't tested here. Each reactant and product is at its lowest found, in a cell of its own with the whole layer.", "the_layer_alone_in_rev-vdW-DF2": {"copies_by_their_bonds": {"Al to 2 Al and 2 Ni": 8, "Al to 2 Al": 4}, "contacts_of_bonding_length_between_copies": {"Al–Al": 24}}, "search": "The learned potential PET-MAD began 18 scans and 40 guesses with the bonds half made, and refined the lowest. DFT tried 2 of its lowest paths, and a lower one may exist. Moves between sites are taken to be faster than the step.", "known_errors": ["Against 15 barriers of small molecules on Ru, Rh, Ir and NiAl, derived from measurements (three are those of functionals that match molecular beams, one of them RPBE), the mean absolute error was 0.41 eV (46% of the mean size) in rev-vdW-DF2, 0.50 (55%) in r²SCAN+rVV10, 0.35 (39%) in optB88-vdW and 0.16 (18%) in RPBE. On average rev-vdW-DF2 put the 7 from the gas 0.56 eV (77%) too low, the 5 splittings on the surface 0.29 eV (31%) too low and the 3 recombinations 0.28 eV (22%) too high. In rev-vdW-DF2, 29 differences between them of over 0.2 eV (0.87 on average) were 58% off, and 86% had the right sign. So rev-vdW-DF2 missed our pass mark (0.2 eV and 25%, with differences under 50% off and 85% right in sign). RPBE met it. Trends between faces are barely tested. No measured case had a halogen, a precursor or a large ligand, or was on Mo or a silicide.", "That check is of clean faces. Among spectators only two values were checked, water's binding among O on Ru and CO's barrier to burning among O on Rh (with 0.44 of a layer, against the measured 0.5), and the mean absolute error was 0.18 eV (20% of the mean size) in rev-vdW-DF2, 0.33 (37%) in r²SCAN+rVV10, 0.18 (21%) in optB88-vdW and 0.27 (30%) in RPBE. These are too few for a pass.", "A lower arrangement may exist. A fragment that is no step's reactant has seldom had such a start.", "Of 161 random states and tops on covered faces, a search twice as long from another seed found one lower by over 0.1 eV for 29 (18%), by 1.12 eV at most, and only a higher one for 25. It found one for 1 of the 2 that had none.", "In 14 random cases with no spin in the narrower cells, VASP's r²SCAN+rVV10 gave the saddles' heights over their two ends within 0.008 eV of this program's on average (1.0% of their mean size), and 0.04 eV at worst."], "outcome": "The top is a saddle that was converged on DFT's forces, with a negative curvature along its mode. DFT relaxations from its two sides gave the structures before and after it. Those could stop at 0.05 eV/Å, so either may be a shelf and no true minimum.", "top_above_the_reactants_eV": {"covered": {"rev-vdW-DF2": 1.86, "r²SCAN+rVV10": 2.12, "optB88-vdW": 1.79, "RPBE": 1.94, "range": "0.33 eV, 17% of their mean size (0.33 eV without RPBE)"}, "clean": {"rev-vdW-DF2": 1.33, "r²SCAN+rVV10": 1.31, "optB88-vdW": 1.42, "RPBE": 1.35}}, "top_above_the_free_molecule_eV": {"covered": {"rev-vdW-DF2": 0.03, "r²SCAN+rVV10": 0.05, "optB88-vdW": -0.02, "RPBE": 0.84, "range": "0.86 eV, 366% of their mean size (0.07 eV without RPBE)", "signs": "too near zero to tell"}, "clean": {"rev-vdW-DF2": -0.67, "r²SCAN+rVV10": -0.98, "optB88-vdW": -0.51, "RPBE": 0.22}}, "top_above_the_products_eV": {"covered": {"rev-vdW-DF2": 1.13, "r²SCAN+rVV10": 1.19, "optB88-vdW": 1.11, "RPBE": 0.97, "range": "0.22 eV, 20% of their mean size (0.08 eV without RPBE)"}, "clean": {"rev-vdW-DF2": 0.94, "r²SCAN+rVV10": 0.98, "optB88-vdW": 1.0, "RPBE": 0.85}}, "reaction_energy_eV": {"covered": {"rev-vdW-DF2": 0.73, "r²SCAN+rVV10": 0.92, "optB88-vdW": 0.67, "RPBE": 0.97, "range": "0.30 eV, 36% of their mean size (0.25 eV without RPBE)", "signs": "agree"}, "clean": {"rev-vdW-DF2": 0.39, "r²SCAN+rVV10": 0.33, "optB88-vdW": 0.42, "RPBE": 0.5}}, "rise_of_the_top_from_the_clean_face_eV": {"rev-vdW-DF2": 0.7, "r²SCAN+rVV10": 1.03, "optB88-vdW": 0.49, "RPBE": 0.62, "range": "0.54 eV, 76% of their mean size (0.54 eV without RPBE)", "signs": "agree"}, "rates": {"about": "By transition-state theory, at kT/h over the highest in free energy of the top and the two sides, with no tunnelling, diffusion or count of equivalent paths. Where two fragments meet, a constant is per site, and is to be multiplied by both coverages. The adsorbate's atoms vibrate harmonically on a rigid slab, with imaginary modes and those under 50 cm⁻¹ raised to that, which understates the entropy of what is loosely bound. They leave out the layer's own vibrations and the entropy of its arrangements.", "°C": [200, 300, 400], "forward": {"rev-vdW-DF2_zero_point_change_to_the_top_eV": -0.16, "rev-vdW-DF2_prefactor_over_the_top_at_300_°C_per_s": "3.1e+12", "log10_rate_constant_per_s": {"rev-vdW-DF2": [-5.7, -2.4, -0.2], "r²SCAN+rVV10": [-8.4, -4.7, -2.1], "optB88-vdW": [-4.9, -1.8, 0.3], "RPBE": [-6.5, -3.2, -0.8], "range": [3.5, 2.9, 2.4], "range_without_RPBE": [3.5, 2.9, 2.4]}}, "backward": {"rev-vdW-DF2_zero_point_change_to_the_top_eV": -0.04, "rev-vdW-DF2_prefactor_over_the_top_at_300_°C_per_s": "1.1e+13", "log10_rate_constant_per_s": {"rev-vdW-DF2": [1.4, 3.5, 5.0], "r²SCAN+rVV10": [0.7, 2.9, 4.5], "optB88-vdW": [1.5, 3.6, 5.1], "RPBE": [3.0, 4.8, 6.1], "range": [2.3, 1.9, 1.6], "range_without_RPBE": [0.8, 0.7, 0.6]}}, "from_the_gas": {"about": "Of an ideal gas that is trapped at every collision, and then either leaves or takes this step, on 15 sites a nm².", "collisions_per_site_and_s_at_10_Pa": [13000.0, 12000.0, 11000.0], "log10_chance_per_collision": {"rev-vdW-DF2": [-3.6, -3.7, -3.7], "r²SCAN+rVV10": [-3.9, -3.9, -3.8], "optB88-vdW": [-3.1, -3.2, -3.3], "RPBE": [-12.3, -10.8, -9.8], "range": [9.2, 7.6, 6.5], "range_without_RPBE": [0.8, 0.7, 0.5]}}}, "in_rev-vdW-DF2": {"apart": {"CH3CCH*": "C to 3 Al (×2)", "CH3CC*": "C to 4 Al; C to 2 Al", "H*": "H to 2 Al"}, "along_the_path": {"before": {"eV_against_the_top_on_the_structures_mesh": -1.87, "parting_C1–H2_Å": 1.1, "bonded": "C to 3 Al (×2)"}, "top": {"eV_against_the_top_on_the_structures_mesh": 0.0, "parting_C1–H2_Å": 1.71, "bonded": "C to 3 Al; H to 1 Al; C to 2 Al"}, "after": {"eV_against_the_top_on_the_structures_mesh": -1.13, "parting_C1–H2_Å": 3.16, "bonded": "C to 3 Al; H to 1 Al; C to 2 Al"}}, "at_the_top": {"bonds_to_the_slab_Å": {"C1–Al(l)": [2.03, 2.03, 2.13], "H2–Al(l)": [1.69], "C3–Al(l)": [1.96, 2.28]}, "own_bonds_Å": {"C1–C3": 1.4, "C3–C4": 1.5, "C4–H5": 1.1, "C4–H6": 1.1, "C4–H7": 1.1}, "bader_charge_e": "not given, as its basins were doubtful", "work_function_eV": {"the_layer_alone": 4.4, "with_it": 4.24}, "wavenumbers_cm-1": "953i 116 149 189 262 299 391 428 458 615 922 963 1050 1286 1344 1409 1420 1498 2897 2946 3003", "structure_Å": "C1 0.00 0.00 3.39; H2 1.14 -0.42 4.60; C3 -1.30 -0.04 3.92; C4 -1.73 -0.95 5.04; H5 -1.42 -0.49 6.00; H6 -1.24 -1.94 4.98; H7 -2.82 -1.09 5.06; Al(l) 1.59 -1.24 3.19; Al(l) -1.06 -1.15 1.95; Al(l) 0.60 1.28 1.93; Al(l) -2.24 1.37 2.93"}}, "run_times": ["a search for a fragment's layers with the learned potential PET-MAD (84 atoms): 852 s on 16 vCPUs (AMD EPYC).", "anneals by molecular dynamics, and relaxations with a learned potential, and not DFT (76 atoms): 113 s on one shared H100.", "relaxations with a learned potential, and not DFT (76 atoms): 1 s on one shared H100.", "rev-vdW-DF2 relaxation of a slab in our DFT code, 5 runs (76 atoms): 21 to 81 s each on 16 vCPUs (AMD EPYC, Intel Xeon).", "rev-vdW-DF2 single point on a slab in our DFT code, with a search for lower electronic states, 4 runs (76 to 83 atoms): 26 to 196 s each on 16 vCPUs (AMD EPYC).", "a search for a fragment's poses with the learned potential PET-MAD (83 atoms): 527 s on 16 vCPUs (AMD EPYC).", "a search for a step's saddles with the learned potential PET-MAD (83 atoms): 792 s on 16 vCPUs (AMD EPYC).", "rev-vdW-DF2 search for a saddle and its ends in our DFT code, with the learned potential PET-MAD choosing the steps (83 atoms): 592 s on 16 vCPUs (AMD EPYC).", "r²SCAN+rVV10 single point on a slab in our DFT code, with a search for lower electronic states, 2 runs (76 to 83 atoms): 98 to 212 s each on 16 vCPUs (AMD EPYC, Intel Xeon).", "optB88-vdW single point on a slab in our DFT code, with a search for lower electronic states, 2 runs (76 to 83 atoms): 37 to 43 s each on 16 vCPUs (AMD EPYC, Intel Xeon).", "RPBE single point on a slab in our DFT code, with a search for lower electronic states, 2 runs (76 to 83 atoms): 23 to 27 s each on 16 vCPUs (AMD EPYC).", "rev-vdW-DF2 force constants of an adsorbate by finite differences in our DFT code, 2 runs (83 atoms): 215 to 255 s each on 16 vCPUs (AMD EPYC, Intel Xeon)."]}